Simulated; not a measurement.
{"formula": "C4H4MnN8O2", "space_group": "P2_1/c", "property": "electric field gradients and quadrupole couplings", "method": {"name": "r²SCAN+rVV10", "program": "dft", "known_error": "In our tests on 74 crystals, none a known magnet or with a U, 83 quadrupole couplings lay typically 10% from the measured ones, but small ones can be far off, and in four salts with nearly degenerate d orbitals Fe's Mössbauer splittings were mostly 1.6 to 3 times too large."}, "notes": ["The gradients are for atoms at rest. Vzz is the tensor's principal value of largest size. A coupling is the size of eQVzz/h, for the isotope's tabulated quadrupole moment Q (Stone, IAEA, INDC(NDS)-0833, 2021). A site's number counts its element's sites in the structure's order.", "The gradients are those of the magnetic state, whose order, uneven filling of the orbitals or slight distortion can give a site a gradient or an asymmetry that the structure's symmetry forbids. Where it makes a site's atoms differ, the largest is given. An NQR line leaves out the hyperfine field of that order, which would split it.", "Our tests had no ²H, and no ¹⁴N in a molecule. Where water or a CH₃, NH₃ or NH₄ group turns, a measured coupling is an average, and can be far smaller.", "The remaining notes are on the crystal's structure and ground state.", "r²SCAN makes azides too stable beside N₂. So an azide can seem stable though the real one would release energy by giving off N₂.", "Without a U, the gap in r²SCAN+rVV10 of a compound with moments on an open d shell can be several times too narrow.", "r²SCAN+rVV10 can choose the wrong magnetic order, or give one to a crystal that really has none."], "structure": {"cell": {"a": 6.268, "b": 9.947, "c": 6.425, "beta": 99.32}, "sites": [["Mn", "2a", 0, 0, 0], ["C", "4e", 0.372, 0.1101, 0.495], ["C", "4e", 0.4761, 0.0618, 0.6832], ["O", "4e", 0.2935, 0.0936, 0.1333], ["N", "4e", 0.0165, 0.6409, 0.7519], ["N", "4e", 0.097, 0.7463, 0.7926], ["N", "4e", 0.1748, 0.6482, 0.3376], ["N", "4e", 0.3961, 0.0484, 0.3125], ["H", "4e", 0.2685, 0.1973, 0.4837], ["H", "4e", 0.4606, 0.1047, 0.8346]], "relaxed_in": "r²SCAN+rVV10", "starting_structure": "a measured one from the Crystallography Open Database"}, "values": {"sites": {"Mn": {"Vzz_1e21_V_per_m2": -2.3, "asymmetry": 0.67, "Vzz_axis": "at 86° to its shortest bond (to O)", "isotope": "55Mn", "quadrupole_coupling_size_MHz": 18.4, "highest_NQR_line_MHz": 5.13}, "C1": {"Vzz_1e21_V_per_m2": -2.98, "asymmetry": 0.21}, "C2": {"Vzz_1e21_V_per_m2": -3.0, "asymmetry": 0.22}, "O": {"Vzz_1e21_V_per_m2": 25.5, "asymmetry": 0.54, "isotope": "17O", "quadrupole_coupling_size_MHz": 15.8, "highest_NQR_line_MHz": 4.51}, "N1": {"Vzz_1e21_V_per_m2": 4.56, "asymmetry": 0.29, "isotope": "14N", "quadrupole_coupling_size_MHz": 2.25, "highest_NQR_line_MHz": 1.85}, "N2": {"Vzz_1e21_V_per_m2": -1.03, "asymmetry": 0.09, "isotope": "14N", "quadrupole_coupling_size_MHz": 0.51, "highest_NQR_line_MHz": 0.395}, "N3": {"Vzz_1e21_V_per_m2": 4.04, "asymmetry": 0.13, "isotope": "14N", "quadrupole_coupling_size_MHz": 2.0, "highest_NQR_line_MHz": 1.56}, "N4": {"Vzz_1e21_V_per_m2": 4.57, "asymmetry": 0.46, "isotope": "14N", "quadrupole_coupling_size_MHz": 2.26, "highest_NQR_line_MHz": 1.95}, "H1": {"Vzz_1e21_V_per_m2": 2.79, "asymmetry": 0.08, "isotope": "2H", "quadrupole_coupling_size_MHz": 0.193, "highest_NQR_line_MHz": 0.149}, "H2": {"Vzz_1e21_V_per_m2": 2.73, "asymmetry": 0.1, "isotope": "2H", "quadrupole_coupling_size_MHz": 0.188, "highest_NQR_line_MHz": 0.146}}}, "ground_state": {"method": "r²SCAN+rVV10", "program": "dft", "energy_above_hull_meV_per_atom": 520, "magnetic_order": "antiferromagnetic"}, "notes_on_the_results": {"notes": ["By Löwdin's projections, Mn's d orbitals hold 5.21 electrons, and dxy + dx²−y² − (dxz + dyz)/2 − dz² is −0.03, with z along the axis of Vzz. These counts move charge from anions to cations, so they compare only between sites with like neighbours, and to about 0.03 electron. A positive imbalance makes Vzz more positive, but uneven p orbitals, which aren't counted, often outweigh it."]}, "run_times": {"this_property": ["r²SCAN+rVV10 single point with electric field gradients (76 atoms, 60 k-points, spin-polarised): 1.9 min on 16 vCPUs (AMD EPYC).", "r²SCAN+rVV10 single point (76 atoms, 60 k-points, spin-polarised): 2.5 min on 16 vCPUs (AMD EPYC).", "Together these used 71 vCPU-minutes."]}}